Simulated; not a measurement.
{"formula": "EuSbO4", "space_group": "P2_1/c", "property": "refractive index and optical absorption", "method": {"name": "r²SCAN by independent particles, moved to HSE06's gap, without excitons, local fields, phonons or spin–orbit coupling", "program": "dft", "known_error": "We have no test on magnets, and in our tests on 54 other crystals with direct gaps over 1.2 eV, it missed the refractive index measured below the gap by 3% on average."}, "notes": ["Spin–orbit coupling, which is left out, splits a partly filled f shell, and may change the gap and this spectrum markedly.", "The onsets share the error of HSE06's gap. We have no test on trivalent europium, whose empty 4f level may set the gap, and in our tests on three chalcogenides of divalent europium, whose gaps start from 4f levels, HSE06 was 1 to 1.5 eV narrower than the measured gap.", "Coordinates of k are in the reciprocal axes of the conventional cell.", "The remaining notes are on the crystal's structure and ground state.", "r²SCAN puts Eu's filled 4f levels too high, which narrows the gap of a compound of divalent Eu or closes it, and its volume can be 5% too small. It also binds trivalent Eu too weakly, by about 0.6 eV for each Eu atom beyond its usual error, in our test against measurement.", "Beside the open 4f shell of trivalent Ce, Eu or Yb, the gap in r²SCAN usually opens at the 4f levels, and was 4 to 8 times too narrow in our tests on five oxides.", "r²SCAN can choose the wrong magnetic order, or give one to a crystal that really has none."], "caution": "Some of these results are doubtful; see the notes after them.", "structure": {"cell": {"a": 7.652, "b": 5.416, "c": 7.578, "beta": 99.72}, "sites": [["Eu", "4e", 0.1444, 0.228, 0.3958], ["Sb", "4e", 0.3371, 0.7316, 0.1959], ["O", "4e", 0.12, 0.519, 0.1708], ["O", "4e", 0.1683, 0.5006, 0.6274], ["O", "4e", 0.331, 0.6334, 0.9418], ["O", "4e", 0.4393, 0.0878, 0.8036]], "relaxed_in": "r²SCAN", "starting_structure": "a calculated one from the Materials Project"}, "values": {"refractive_index_at_long_wavelengths": 1.93, "electronic_permittivity": 3.73, "refractive_index_at_589_nm": 1.97, "refractive_index_at_589_nm_by_polarisation": {"nearly perpendicular to the bc plane": 1.92, "at 4° from c": 1.99, "along b": 2.0}, "birefringence_at_long_wavelengths": 0.069, "birefringence_at_589_nm": 0.08, "abbe_number": 29, "onset_of_direct_absorption_at_1_per_μm_eV": 3.59, "onset_above_band_gap_eV": 0.05, "onset_of_direct_absorption_at_10_per_μm_eV": 3.72, "direct_absorption_at_589_nm_per_μm": 0, "efficiency_of_an_ideal_solar_cell_0.5_μm_thick_by_direct_absorption_percent": 0.9}, "ground_state": {"method": "r²SCAN", "program": "dft", "energy_above_hull_meV_per_atom": 0, "magnetic_order": "ferromagnetic", "kind_of_order_is_decided_in_this_method": false}, "notes_on_the_results": {"notes": ["Every transition is moved up by 3.01 eV, which makes the least direct gap 3.58 eV, as in HSE06. The band gap in HSE06 is 3.54 eV, and without phonons nothing is absorbed between the two.", "The transition across r²SCAN's least direct gap, at a point near k = (0.5, 0.21, 0), is forbidden or nearly so: its Kane energy 2|p|²/m is under 0.01 eV. No transition at that point up to 3.0 eV higher has a mean Kane energy of 1 eV.", "The polarisations' onsets lie close together: their spread, from where one reaches 1 per μm to where all do, is 0.04 eV.", "Up to 11 eV, the mean ε₂, smoothed, has peaks of 1.2 at 3.9 eV, 1.1 at 5.3 eV and 2.7 at 9.4 eV.", "The shift exceeds the gap that it corrects, so the strength of the absorption near the edge is uncertain. Where that absorption is strong, the index is uncertain too, even at long wavelengths. In a magnet one shift for all transitions is crude, and those within an ion's own shell, which colour many such crystals, are missing. If p, d or f levels of Sb form a band edge, spin–orbit coupling mixes them, which can brighten a weak or forbidden transition, though not one that parity forbids. r²SCAN misplaces the f levels of Eu, so the transitions from or to them are unreliable.", "The remaining notes are on the crystal's structure and ground state.", "Its Eu has a moment of about 6 μB, which marks it as trivalent, or nearly so. The real trivalent ion has no moment in its ground state, since its orbital moment, which is left out here, cancels its spin. r²SCAN also puts its one empty majority-spin 4f level at or just above the Fermi level, which closes any real gap or makes it far too narrow.", "The magnetic order is undecided, since the lowest states are too close to rank with confidence."]}, "run_times": {"this_property": ["HSE06 single point with band energies (24 atoms, 24 k-points, bands at 8 k-points, spin-polarised): 1.8 min on 16 vCPUs (AMD EPYC).", "r²SCAN single point with independent-particle optics, 2 runs (24 atoms, 128 k-points, spin-polarised): 2.1 min (1 k-point for the optics, 79 empty bands) and 29 min (117 empty bands) on 16 vCPUs (AMD EPYC).", "Together these used 8.7 vCPU-hours."]}}